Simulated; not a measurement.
{"formula": "AuNb2Te4", "space_group": "P3m1", "property": "relaxed structure and formation energy", "method": {"name": "r²SCAN+rVV10", "program": "our DFT code", "known_error": "On layered crystals in our tests, it missed measured formation enthalpies by 0.08 eV per atom and volumes by 1.9% on average. Its competing phases and elements may have used any of our builds. Put on one zero, their energies agreed within 0.13 meV per atom in nine of ten, but about one magnetic run in fifty ended in another state."}, "notes": ["A learned potential took the relaxation's first steps, and DFT finished it. No distortion of lower symmetry was looked for, except any that an order of spins or orbitals brings, so the crystal may be unstable against one.", "The values with spin–orbit coupling rest on a further run, with no atom moved. All the others leave it out. In our tests on six compounds, our DFT code and VASP differed by 0.01 eV per atom on average in the coupling's effect on the formation energy.", "The hull is built from a list of measured and predicted phases of these elements, in the same method. Most of those were relaxed by a learned potential and then loosely by DFT, which in a few left the potential's cell as it was.", "In our tests the cohesive energies of 22 transition metals missed by 0.4 eV per atom on average, and a compound carries its elements' errors in proportion.", "The states at the Fermi level are averaged over about 0.1 eV.", "A label such as Nb1 counts that element's sites, in the structure's order.", "The formation energy is relative to fcc Au, bcc Nb and trigonal Te.", "Our list of phases has no other structure of this formula, so none was compared."], "caution": "Some of these results are doubtful; see the notes after them.", "values": {"formation_energy_eV_per_atom": -0.364, "energy_above_hull_meV_per_atom": 105, "cohesive_energy_eV_per_atom": 4.27, "band_gap_eV": 0.0, "states_at_fermi_level_per_eV_per_atom": 0.51, "unenhanced_sommerfeld_coefficient_mJ_per_K2_per_mol_of_atoms": 1.21, "density_g_per_cm3": 8.18, "volume_Å3_per_atom": 25.91, "magnetic_order": "none", "kind_of_order_is_decided_in_this_method": false, "list_of_orders": [{"order": "parallel spins", "energy_meV_per_magnetic_atom": -2.0}, {"order": "no moments", "energy_meV_per_magnetic_atom": 0}], "formation_energy_with_spin_orbit_eV_per_atom": -0.351, "band_gap_with_spin_orbit_eV": 0.0, "states_at_fermi_level_with_spin_orbit_per_eV_per_atom": 0.52, "dimensions_of_bonding": 2, "is_polar": true, "nearest_neighbours_Å": {"Au–Te": 2.59, "Nb–Te": 2.78}, "neighbours": {"Au": "4 Te (1 at 2.59 and 3 at 2.82 Å) [AuTe₄, with angles of 84 and 130°]", "Nb1 and Nb2": "6 Te at 2.78 to 2.81 Å [NbTe₆ trigonal prism]", "Te1 and Te4": "3 Nb at 2.81 Å", "Te2": "1 Au at 2.59 Å and 3 Nb at 2.78 Å", "Te3": "3 Nb at 2.79 Å and 3 Au at 2.82 Å"}, "shortest_distances_of_other_pairs_Å": {"Au–Nb": 3.55, "Au–Au": 3.77, "Nb–Nb": 3.77}, "lowest_mixture_of_other_formulas": [{"formula": "NbTe2", "space_group": "C2/m", "share_of_atoms": 0.857, "formation_energy_eV_per_atom": -0.547, "structure_is_from": "the Materials Project"}, {"formula": "Au", "share_of_atoms": 0.143}], "energy_above_that_mixture_meV_per_atom": 105}, "structure": {"cell": {"a": 3.766, "c": 14.771}, "sites": [["Au", "1a", 0, 0, 0], ["Nb", "1a", 0, 0, 0.24], ["Nb", "1b", "1/3", "2/3", 0.7072], ["Te", "1a", 0, 0, 0.5868], ["Te", "1a", 0, 0, 0.8248], ["Te", "1b", "1/3", "2/3", 0.1214], ["Te", "1b", "1/3", "2/3", 0.3608]], "relaxed_in": "r²SCAN+rVV10", "before_relaxation": {"source": "a guess, made by putting other elements into a structure that a learned potential had relaxed, and scaling its cell", "space_group": "P3m1", "cell": {"a": 3.711, "c": 15.658}, "sites": [["Au", "1a", 0, 0, 0], ["Nb", "1a", 0, 0, 0.241], ["Nb", "1b", "1/3", "2/3", 0.7187], ["Te", "1a", 0, 0, 0.6083], ["Te", "1a", 0, 0, 0.8294], ["Te", "1b", "1/3", "2/3", 0.1288], ["Te", "1b", "1/3", "2/3", 0.3515]]}}, "notes_on_the_results": {"notes": ["Through its 4 Te, Au shares a face with 1 Nb, and corners with 6 Au (Au–Te–Au 84°) and 9 Nb. Through its 6 Te, Nb1 shares a face with 1 Au, edges with 6 Nb, and corners with 6 Au. Through its 6 Te, Nb2 shares edges with 6 Nb, and corners with 3 Au.", "The strongest bonds, judged by their lengths, form layers, and the shortest contact between those is Te–Te at 3.98 Å.", "The magnetic order is undecided, since the lowest states are too close to rank with confidence. One of them has a net moment of 0.3 μB per formula unit, and the values are for another.", "This is the lowest state found from seven collinear starts. The list's distances and energies, per Nb, are from rougher runs with fewer k-points, on the structure relaxed from parallel spins. The differences below zero are too small for those runs to tell, and the lowest had no final run."]}, "run_times": {"relaxation_and_ground_state": ["The learned potential PET-MAD, first guess at the structure, which DFT may not use (7 atoms): 10 s on 4 vCPUs (Intel Xeon).", "Our DFT code, r²SCAN+rVV10 single point, 8 runs (7 atoms): from 11 s (72 k-points, spin-polarised) to 22 s (225 k-points, spin-polarised, light settings) on 4 vCPUs, summing to 1.9 min.", "Our DFT code, r²SCAN+rVV10 single point, 3 runs (spin-polarised, light settings): from 33 s (14 atoms, 144 k-points) to 60 s (14 atoms, 150 k-points) on 16 vCPUs (AMD EPYC), summing to 2.2 min.", "Our DFT code, r²SCAN+rVV10 relaxation, 3 runs (7 atoms): from 15 s to 20 s (both of those: 225 k-points, spin-polarised, 7 steps) on 16 vCPUs (AMD EPYC), summing to 50 s.", "Our DFT code, r²SCAN+rVV10 single point with band energies (7 atoms, 324 k-points, bands at 178 k-points): 12 s on 16 vCPUs (AMD EPYC).", "Our DFT code, r²SCAN+rVV10 single point with density of states (7 atoms, 144 k-points, 1,152-point k-mesh for the density of states): 10 s on 16 vCPUs (AMD EPYC).", "Our DFT code, r²SCAN+rVV10+SOC single point with density of states (7 atoms, 144 k-points, 1,152-point k-mesh for the density of states): 23 s on 16 vCPUs (AMD EPYC).", "Together these used 68 vCPU-minutes."]}}